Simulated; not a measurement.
{"formula": "V5Fe2", "space_group": "C2/m", "property": "magnetic ground state among collinear orders", "method": {"name": "r²SCAN", "program": "dft", "known_error": "On metals of V to Ni other than oxides and halides in our tests, it told rightly whether a magnet has a net moment or is an antiferromagnet in 82 of 96, made strong magnets' net moments 14% too large on average, and gave moments to 13 of 22 that have no magnetic order. Its competing phases and elements may have used any of our builds. Put on one zero, their energies agreed within 0.13 meV per atom in nine of ten, but about one magnetic run in fifty ended in another state."}, "notes": ["The moments are spins alone, and a site's is that within a sphere whose radius is about 0.4 of its atom's shortest bond.", "A label such as V1 counts that element's sites, in the structure's order.", "r²SCAN puts the magnetic metals Cr, Fe and Co too low in energy beside many of their compounds, so one that has been made can seem unstable, most of all where that element is among its competing phases.", "Plain r²SCAN's moments in the antiferromagnetic metals that we tested were about right where the measured ones are large, but 1 to 2 μB too high where those are about 2 μB or less. Plain r²SCAN also gives moments, small or large, to many metals that have no magnetic order."], "caution": "Some of these results are doubtful; see the notes after them.", "structure": {"cell": {"a": 9.273, "b": 2.961, "c": 6.538, "beta": 98.25}, "sites": [["V", "2a", 0, 0, 0], ["V", "4i", 0.1401, 0, 0.4289], ["V", "4i", 0.2846, 0, 0.8556], ["Fe", "4i", 0.4276, 0, 0.2869]], "relaxed_in": "r²SCAN", "starting_structure": "a calculated one from the Alexandria database"}, "values": {"magnetic_order": "antiferromagnetic", "kind_of_order_is_decided_in_this_method": true, "net_moment_μB_per_formula_unit": 0.0, "site_moments_μB": {"V1": [1.13, -1.13], "V2": [0.96, -0.96], "V3": [0.83, -0.83], "Fe": [1.98, -1.98]}, "list_of_orders": [{"order": "the ground state's order (spins opposed in all of the Fe–V2 pairs at 2.50 Å, all of the V3–V3 pairs at 2.51 Å, all of the Fe–V1 pairs at 2.52 Å, none of the Fe–Fe pairs at 2.90 Å and none at 2.94 Å)", "energy_meV_per_magnetic_atom": -4.7}, {"order": "spins opposed in all of the Fe–V2 pairs at 2.50 Å, all of the Fe–V1 pairs at 2.52 Å, none of the Fe–Fe pairs at 2.90 Å and none at 2.94 Å (0.7 to 1.0 μB on only 3/5 of the V)", "energy_meV_per_magnetic_atom": 0}, {"order": "spins opposed in all of the V3–V3 pairs at 2.51 Å, all of the Fe–V1 pairs at 2.52 Å, all of the Fe–Fe pairs at 2.90 Å and none at 2.94 Å (0.6 to 1.0 μB on only 3/5 of the V and 1.5 μB on Fe)", "energy_meV_per_magnetic_atom": 14.4}]}, "ground_state": {"method": "r²SCAN", "program": "dft", "energy_above_hull_meV_per_atom": 18}, "notes_on_the_results": {"notes": ["By their coarse meshes of k-points, the list's energies can be several meV off.", "Spins are opposed in all of the Fe–V2 pairs at 2.53 Å and in all of the Fe–V3 pairs at 2.53 Å. The spins form alternating (010) layers, 1.5 Å apart.", "This is the lowest state found from 58 collinear starts. The list's distances and energies, per V or Fe atom, are from rougher runs with fewer k-points, on the structure relaxed from parallel spins. With the two compared states relaxed and with the full k-points, this state lies 8.2 meV per V or Fe atom below the state that parallel spins led to. Some spins of a parallel start turned over by themselves, so there is no relaxed parallel state to compare with. The list leaves out further states, from +19.8 up."]}}